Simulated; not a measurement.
{"material": "amorphous La₅₇Ti₃₃Al₁₀ oxide", "family": "optical oxide films and glasses", "design": {"base": "La", "second": "Ti", "second_percent": 33, "third": "Al", "third_percent": 10, "fourth": null, "fourth_percent": 0}, "nominal_atomic_percent": {"Al": 3.75, "La": 21.39, "O": 62.48, "Ti": 12.38}, "method": "The learned potential PET-MAD-S 1.6 cooled 6 melts of about 100 atoms (starting temperature 3500 to 4100 K) at 76 to 91 K/ps, with its pressure corrected to DFT's, to 45% of their starting temperature, and then to 300 K in a few ps. r²SCAN+rVV10 then relaxed each glass's atoms and volume at 0 K. Springs kept the hot anions from pairing. So fast a quench leaves more disorder than a real glass has, and the composition may really crystallise or unmix. VASP then calculated the cells in r²SCAN+rVV10 at one k-point, without spin. A cell counts as relaxed if no force is over 0.15 eV/Å. A learned potential proposes how the ions follow a strain or a field, and directions in which it slides are pinned. That can leave one cell's modulus a fifth too high. The moduli are Voigt's averages, an upper bound. Neighbours are counted within 1.32 times the cation's usual distance to its three nearest anions, and their means are over the cations. The mean bond length averages each kind of bond's median. The formation energy is from the elements' crystals and molecules, whose runs had their own cutoff and k-meshes, with no correction. The electrons' responses are plain r²SCAN's. The spectrum is of independent electrons on a finer mesh, with the empty bands raised by HSE06's shift. Tauc's line is fitted where α is 30,000 to 200,000 per cm, and no gap is given where it ends well below the cells' lowest transitions. The index is at 633 nm, from ε∞ in a finite field, with that spectrum's dispersion.", "check_against_measurements": {"summary": "Against measurements on dense films and bulk glasses of oxides and oxynitrides, this method's mean error, and its root-mean-square error in a change, were: density 1% low and 5% (45 cases); Young's modulus 18% low and 21% (29 cases); index 1% high and 3% (34 cases); dielectric constant κ 3% low and 37% (76 cases); Tauc gap 13% low and 23% (31 cases, and 1 with no value). Over amorphous materials of all sorts, they were 1% high and 2% for 50 bond lengths, and 1% high and 13% for 53 coordination numbers. No formation energy or thermal conductivity was compared.", "properties": {"density": {"bar": "met", "least_change_taken_as_resolved": "12%"}, "Young's modulus": {"bar": "missed, with an error in a change of 21% (23% among films), against a bar of 11% and 64% for predicting no change", "least_change_taken_as_resolved": "26%"}, "refractive index": {"bar": "missed, with an error in a change of 4.1% among films, against a bar of 3.5% and 19% for predicting no change", "least_change_taken_as_resolved": "7%"}, "dielectric constant κ": {"bar": "missed, with an error in a change of 37% (45% among films), against a bar of 15% and 90% for predicting no change", "least_change_taken_as_resolved": "57%"}, "Tauc gap": {"bar": "missed, with an error in a change of 23%, against a bar of 9% and 39% for predicting no change", "least_change_taken_as_resolved": "26%"}, "mean bond length": {"bar": "missed, with an error in a change of 2.7% among films, against a bar of 2% and 22% for predicting no change", "least_change_taken_as_resolved": "4%"}, "mean coordination number": {"bar": "missed, with an error in a change of 13% (15% among films), against a bar of 10% and 69% for predicting no change", "least_change_taken_as_resolved": "17%"}}}, "known_limit": "In the comparison with measurements, five of nine films with much La or Zr had a calculated κ of 1.6 to 1.8 times the measured one, though two of LaLuO₃ had a third too little. So a rise in κ that comes from adding either may not be real.", "density_g_per_cm3": {"mean": 5.382, "standard_error": 0.041, "cells": 6}, "youngs_modulus_gpa": {"mean": 93.003, "standard_error": 5.137, "cells": 6}, "refractive_index": {"mean": 2.08, "standard_error": 0.007, "cells": 4}, "static_dielectric_constant": {"mean": 21.187, "standard_error": 0.829, "cells": 4}, "tauc_gap_ev": {"mean": 4.734, "standard_error": 0.052, "cells": 4}, "mean_coordination": {"mean": 6.265, "standard_error": 0.05, "cells": 6}, "mean_bond_length_angstrom": {"mean": 2.293, "standard_error": 0.004, "cells": 6}, "formation_energy_ev_per_atom": {"mean": -3.61, "standard_error": 0.005, "cells": 6}, "reuss_lower_bound_on_youngs_modulus_gpa": 84.827, "neighbours": {"Al": {"O": {"number": 4.13, "median_distance_angstrom": 1.766}}, "La": {"O": {"number": 7.341, "median_distance_angstrom": 2.5}}, "O": {"Al": {"number": 0.253, "median_distance_angstrom": 1.766}, "La": {"number": 2.519, "median_distance_angstrom": 2.5}, "Ti": {"number": 0.995, "median_distance_angstrom": 1.902}}, "Ti": {"O": {"number": 5.054, "median_distance_angstrom": 1.902}}}, "spectrum": {"note": "Near and below the gap it includes the defect states that so fast a quench leaves.", "photon_energy_ev": [3.7, 4.2, 4.7, 5.2, 5.7, 6.2, 6.7, 7.2, 7.7], "epsilon_2": [0.0, 0.0, 0.024, 0.46, 1.752, 2.911, 3.624, 4.556, 4.902]}, "notes_on_the_results": {"remarks": ["HSE06's highest filled and lowest empty levels at Γ, which may be a defect's, lie 4.78, 4.37, 4.54, 4.70 eV apart in the cells. It puts the six levels on each side of the gap 1.20 eV further apart, on average, than r²SCAN does.", "Tauc's line is fitted to the cells' mean r²SCAN spectrum of independent electrons, raised by that much, where α is 30,000 to 200,000 cm⁻¹. α first reaches 10,000 cm⁻¹ at 4.95 eV and 100,000 cm⁻¹ at 5.45 eV.", "The cells' own indices are 2.061, 2.075, 2.088, 2.095, and those cells' mean density is 5.346 g/cm³."]}, "run_times": ["melt and quench on the learned potential PET-MAD-S 1.6 (with VASP's single points, to correct its pressure), 6 runs (96 to 104 atoms): 8,470 to 15,802 s each on 4 vCPUs (AMD EPYC).", "r²SCAN+rVV10 relaxation in VASP, 6 runs (96 to 104 atoms): 485 to 1,118 s each on 16 vCPUs (AMD EPYC, Intel Xeon).", "r²SCAN response to a field in VASP, 4 runs (96 to 101 atoms): 2,272 to 3,753 s each on 16 vCPUs (AMD EPYC).", "r²SCAN+rVV10 force constants in VASP, 4 runs (96 to 101 atoms): 808 to 1,814 s each on 16 vCPUs (AMD EPYC, Intel Xeon).", "r²SCAN+rVV10 elastic constants in VASP, 6 runs (96 to 104 atoms): 1,541 to 2,948 s each on 16 vCPUs (AMD EPYC, Intel Xeon).", "HSE06 levels in VASP, 4 runs (96 to 101 atoms): 325 to 611 s each on 16 vCPUs (AMD EPYC, Intel Xeon).", "r²SCAN optical spectrum in VASP, 4 runs (96 to 101 atoms): 947 to 1,651 s each on 16 vCPUs (AMD EPYC, Intel Xeon)."]}